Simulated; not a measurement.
{"material": "amorphous SiO₂/largely crystalline HfO₂ with an oxide layer of 75% Lu and 25% V", "family": "dipole layers between amorphous silica and largely crystalline hafnia", "design": {"dopant": "Lu", "codopant": "V", "share": 25}, "added_cations_1e14_per_cm2": {"Lu": 5.44, "V": 1.81}, "method": "Learned potentials made this structure. NEP89 quenched the two films, and PET-MAD relaxed them, and then, with every mass set to 25 u, melted the middle of the stack at 5000 K, held it at 3200 K for 4.5 ps, cooled it to 1400 K in 9 ps and then to 100 K, and relaxed it. r²SCAN at 500 eV (PAW, Γ point, dipole correction) then relaxed it for up to 12 steps, towards 0.12 eV/Å. Atoms tagged 0 stayed where the potentials put them, and those tagged 2 moved as one body. The undoped stacks' and crystalline oxides' values were calculated beforehand in the DFT code, with the same PAW files. A threshold shift is the vacuum step of a blank, which is the same stack with a layer of HfO₂, less this stack's.", "check_against_measurements": "This method missed its check: for six elements, differences between mean shifts were 0.32 V off, where 0.25 was allowed and predicting no change gives 0.44. That supports a large change's direction, and not its size. The other quantities are unchecked. No measured shift was compared for Lu. No measured shift was compared for V.", "limits": "There is no silicon channel, gate metal or fixed charge, and the layer was put at the interface by hand. The potentials have no explicit long-range electrostatics. PET-MAD's energies favour large dipoles more than r²SCAN's do, so it probably exaggerates differences between layers. The slab's free faces can set its gap. The melt's height is fixed by an assumed volume for each oxide, which the added thickness mostly repeats.", "note": "This is one small glass. Its step scatters from glass to glass by 0.6 to 1.2 V, depending on the layer, so only the mean of many is a prediction. A state's shares are as the DFT code divides it among the atoms, and another division would give other shares.", "zero_of_the_shifts": "The blank only adds HfO₂ to HfO₂, which should shift nothing, yet its vacuum step lies 0.26 ± 0.05 V from that of the stack with no layer, for an unknown cause. So the zero of these shifts is unsure by about that much, and those from the blank were mostly more negative than the measured ones. This layer's mean shift is negative from the blank and positive from the stack with no layer, so the calculation doesn't show which way it moves a threshold.", "threshold_shift_of_all_cells_V": {"mean": -0.107, "standard_error": 0.081, "cells": 127, "mean_from_the_stack_with_no_layer": 0.166}, "r2SCAN": {"vacuum_step_hafnia_less_silica_eV": -0.604, "slab_gap_eV": 2.726, "highest_filled_state_shares": {"O": 0.94, "Si": 0.0, "Hf": 0.04, "Lu": 0.02, "V": 0.0}, "lowest_empty_state_shares": {"O": 0.31, "Si": 0.0, "Hf": 0.01, "Lu": 0.01, "V": 0.67}, "threshold_shift_V": -0.372, "largest_force_left_eV_per_angstrom": 0.191, "dopants": {"Lu": {"effective_coordination_number": 5.45, "oxygen_bond_angstrom": 2.187, "share_of_its_oxygens_on_Si": 0.08, "share_of_its_oxygens_on_Hf": 0.85}, "V": {"effective_coordination_number": 3.7, "oxygen_bond_angstrom": 1.707, "share_of_its_oxygens_on_Si": 0.25, "share_of_its_oxygens_on_Hf": 0.38}}, "Si_O_Si_bridges": 45, "oxygens_on_one_Si": 6, "O_O_bonds": 0}, "structure_from_the_learned_potentials": {"cell_angstrom": [10.5, 10.5, 30.0], "elements": "O O O O O O Si O Si Si Si O O O O O Si Si Si O O O O O O Si Si Si O O O Si O O O O Si O O O O Si O O O O Si Si O O Si Si O O Si O O O O O Si Si Si Si O O O Si O O O Si O O Hf O O Hf O Hf O O O Hf O Hf O O O O Hf O Hf Hf Hf Hf O O O O O O Hf O O O Hf O Hf O O O O Hf O O Hf Hf O O O Hf O O Hf O Hf O O O Hf Hf O O O Hf Hf O O O O Hf O O O Lu V O O O O Lu O Lu O Lu Lu O O O Lu O O O O V", "tags": "1011100110110100010100100110001000010111100100001000111100111110010101012111221222212211122121112112112221111211222212122112211221112212211122211111111111111111111111", "positions_angstrom": [[8.074, 2.722, 10.034], [5.072, 6.774, 6.794], [5.223, 6.432, 10.414], [7.653, 4.522, 11.789], [0.379, 8.316, 12.618], [7.881, 7.636, 6.457], [1.552, 8.604, 6.8], [5.979, 8.64, 11.058], [4.457, 5.082, 9.99], [4.148, 9.952, 6.632], [8.262, 0.466, 14.207], [3.25, 8.905, 11.601], [2.979, 3.093, 6.702], [1.664, 3.939, 13.327], [3.766, 5.393, 8.524], [9.77, 1.144, 8.889], [4.413, 2.364, 6.933], [6.638, 0.741, 11.709], [8.202, 1.289, 9.293], [3.427, 4.633, 11.18], [1.189, 4.68, 8.283], [5.832, 3.13, 6.625], [1.524, 0.123, 12.703], [2.469, 7.542, 7.664], [9.342, 5.638, 5.736], [0.756, 6.888, 11.949], [2.25, 10.176, 11.32], [9.357, 4.074, 6.183], [6.7, 7.83, 8.649], [0.802, 9.751, 7.663], [0.901, 6.684, 10.328], [0.252, 5.694, 9.144], [4.373, 0.968, 6.085], [9.897, 6.681, 8.144], [2.63, 5.498, 6.201], [7.918, 6.865, 10.757], [3.447, 0.871, 9.086], [8.2, 1.87, 14.983], [0.999, 9.916, 10.276], [5.724, 4.052, 9.89], [9.896, 5.939, 12.426], [7.42, 2.819, 6.905], [1.883, 1.278, 8.903], [4.905, 8.207, 13.478], [0.444, 3.66, 6.095], [4.423, 2.023, 8.522], [1.805, 4.212, 6.827], [0.62, 0.262, 8.903], [7.921, 0.553, 12.646], [3.784, 10.035, 8.225], [9.432, 7.019, 6.604], [6.34, 7.835, 7.071], [6.175, 2.295, 11.736], [9.642, 4.915, 10.048], [6.486, 7.404, 10.187], [2.093, 6.352, 12.655], [8.34, 2.939, 5.497], [7.462, 1.465, 7.838], [1.498, 9.224, 14.939], [3.392, 0.688, 10.692], [2.817, 4.865, 12.718], [8.76, 5.563, 11.238], [4.804, 9.019, 12.109], [3.541, 6.37, 7.249], [8.438, 3.956, 7.581], [7.286, 0.314, 10.225], [2.795, 9.296, 5.927], [6.876, 3.429, 10.844], [5.598, 9.187, 6.507], [9.744, 10.242, 14.194], [0.24, 7.899, 6.06], [0.629, 9.6, 13.624], [7.821, 3.05, 22.485], [6.345, 2.936, 18.413], [2.489, 6.576, 20.403], [8.854, 4.612, 16.044], [7.82, 10.051, 22.486], [3.982, 1.296, 22.982], [6.487, 8.289, 20.259], [1.316, 6.545, 24.077], [7.864, 1.298, 24.442], [10.348, 6.547, 22.683], [10.348, 3.047, 22.685], [7.609, 3.08, 20.305], [2.611, 4.796, 24.453], [1.317, 3.045, 24.078], [4.039, 9.965, 18.983], [3.789, 2.881, 18.891], [3.787, 1.27, 20.866], [7.864, 4.798, 24.44], [6.571, 3.045, 24.072], [3.724, 8.225, 20.935], [9.234, 4.796, 22.97], [2.371, 2.972, 20.31], [5.306, 8.318, 18.55], [7.724, 10.069, 20.342], [0.17, 1.296, 24.498], [1.243, 4.813, 20.782], [4.056, 5.265, 16.529], [5.424, 1.295, 24.503], [6.455, 4.738, 20.519], [5.34, 0.037, 12.371], [1.317, 10.045, 24.078], [0.17, 4.797, 24.499], [2.57, 6.549, 22.496], [9.019, 6.41, 18.917], [7.773, 2.996, 16.723], [0.997, 3.251, 18.779], [5.062, 1.275, 19.178], [10.347, 10.045, 22.687], [1.242, 8.376, 20.389], [6.455, 1.345, 20.593], [5.095, 10.046, 22.69], [6.571, 6.545, 24.071], [2.611, 1.299, 24.454], [5.424, 8.295, 24.503], [5.695, 8.389, 15.269], [9.234, 1.296, 22.97], [1.565, 8.854, 17.802], [2.569, 3.05, 22.495], [7.822, 6.55, 22.485], [7.54, 6.501, 20.375], [4.241, 8.265, 16.551], [2.612, 8.298, 24.452], [3.983, 8.295, 22.98], [8.976, 8.207, 20.799], [10.276, 8.118, 18.97], [5.424, 4.796, 24.503], [7.863, 8.297, 24.44], [1.117, 5.996, 15.645], [2.574, 9.941, 20.407], [10.386, 4.809, 19.347], [0.17, 8.294, 24.5], [5.095, 3.046, 22.69], [8.422, 1.373, 17.518], [6.571, 10.044, 24.072], [9.235, 8.296, 22.97], [3.786, 6.759, 18.787], [8.967, 1.391, 20.729], [8.865, 3.503, 18.68], [5.095, 6.545, 22.688], [3.982, 4.795, 22.982], [2.569, 10.052, 22.496], [3.714, 4.833, 20.744], [6.437, 6.338, 18.504], [8.28, 9.87, 17.014], [5.081, 5.028, 15.234], [1.11, 6.377, 18.702], [9.278, 9.909, 18.987], [0.293, 0.56, 16.888], [1.382, 1.056, 20.093], [8.035, 6.498, 16.964], [6.235, 6.406, 15.261], [0.089, 4.804, 14.529], [7.242, 9.889, 14.972], [10.18, 1.518, 18.802], [2.427, 6.935, 16.944], [9.454, 8.079, 17.036], [8.986, 4.773, 20.884], [2.96, 0.507, 16.619], [4.944, 4.757, 18.934], [6.522, 10.246, 18.588], [4.138, 4.916, 13.735], [6.028, 3.721, 15.659], [6.777, 8.315, 17.018], [1.633, 10.113, 16.531]]}, "structure_after_r2SCAN": {"cell_angstrom": [10.5, 10.5, 30.0], "elements": "O O O O O O Si O Si Si Si O O O O O Si Si Si O O O O O O Si Si Si O O O Si O O O O Si O O O O Si O O O O Si Si O O Si Si O O Si O O O O O Si Si Si Si O O O Si O O O Si O O Hf O O Hf O Hf O O O Hf O Hf O O O O Hf O Hf Hf Hf Hf O O O O O O Hf O O O Hf O Hf O O O O Hf O O Hf Hf O O O Hf O O Hf O Hf O O O Hf Hf O O O Hf Hf O O O O Hf O O O Lu V O O O O Lu O Lu O Lu Lu O O O Lu O O O O V", "tags": "1011100110110100010100100110001000010111100100001000111100111110010101012111221222212211122121112112112221111211222212122112211221112212211122211111111111111111111111", "positions_angstrom": [[8.147, 2.705, 10.05], [5.072, 6.774, 6.794], [5.324, 6.334, 10.384], [7.684, 4.504, 11.801], [0.581, 8.146, 12.529], [7.881, 7.636, 6.457], [1.552, 8.604, 6.8], [5.997, 8.608, 11.017], [4.552, 5.002, 9.924], [4.148, 9.952, 6.632], [8.426, 0.101, 14.036], [3.301, 8.858, 11.563], [2.979, 3.093, 6.702], [1.915, 3.52, 13.084], [3.766, 5.393, 8.524], [9.77, 1.144, 8.889], [4.413, 2.364, 6.933], [6.714, 0.601, 11.705], [8.202, 1.289, 9.293], [3.497, 4.485, 11.028], [1.189, 4.68, 8.283], [5.832, 3.13, 6.625], [1.579, 0.044, 12.679], [2.469, 7.542, 7.664], [9.342, 5.638, 5.736], [0.892, 6.694, 11.929], [2.297, 10.128, 11.288], [9.357, 4.074, 6.183], [6.7, 7.83, 8.649], [0.802, 9.751, 7.663], [1.001, 6.592, 10.303], [0.252, 5.694, 9.144], [4.373, 0.968, 6.085], [9.897, 6.681, 8.144], [2.63, 5.498, 6.201], [7.972, 6.861, 10.778], [3.447, 0.871, 9.086], [8.333, 1.597, 14.583], [1.035, 9.895, 10.25], [5.804, 3.938, 9.888], [9.99, 5.815, 12.389], [7.42, 2.819, 6.905], [1.883, 1.278, 8.903], [4.991, 8.049, 13.401], [0.444, 3.66, 6.095], [4.423, 2.023, 8.522], [1.805, 4.212, 6.827], [0.62, 0.262, 8.903], [8.038, 0.079, 12.475], [3.784, 10.035, 8.225], [9.432, 7.019, 6.604], [6.34, 7.835, 7.071], [6.392, 2.195, 11.851], [9.632, 4.91, 10.015], [6.534, 7.37, 10.184], [2.158, 6.017, 12.644], [8.34, 2.939, 5.497], [7.462, 1.465, 7.838], [1.843, 8.907, 14.725], [3.418, 0.668, 10.682], [3.008, 4.57, 12.598], [8.792, 5.537, 11.243], [4.846, 8.96, 12.105], [3.541, 6.37, 7.249], [8.438, 3.956, 7.581], [7.241, 0.307, 10.147], [2.795, 9.296, 5.927], [6.945, 3.36, 10.895], [5.598, 9.187, 6.507], [9.924, 9.907, 14.185], [0.24, 7.899, 6.06], [0.838, 9.389, 13.569], [8.453, 2.435, 22.178], [6.951, 2.28, 18.075], [3.042, 5.972, 20.132], [9.28, 4.131, 15.81], [8.452, 9.436, 22.179], [4.614, 0.682, 22.675], [7.116, 7.706, 19.936], [1.949, 5.931, 23.77], [8.496, 0.684, 24.136], [10.981, 5.933, 22.377], [10.98, 2.432, 22.379], [8.224, 2.467, 20.049], [3.244, 4.181, 24.147], [1.949, 2.431, 23.771], [4.637, 9.392, 18.686], [4.382, 2.257, 18.585], [4.394, 0.666, 20.571], [8.496, 4.183, 24.134], [7.204, 2.43, 23.765], [4.362, 7.62, 20.592], [9.866, 4.182, 22.663], [2.976, 2.372, 20.022], [5.761, 7.658, 18.376], [8.357, 9.505, 20.054], [0.803, 0.681, 24.191], [1.819, 4.236, 20.499], [4.544, 4.741, 16.316], [6.057, 0.68, 24.196], [7.057, 4.116, 20.205], [5.372, -0.019, 12.371], [1.95, 9.43, 23.771], [0.802, 4.182, 24.193], [3.203, 5.935, 22.189], [9.571, 5.816, 18.596], [8.3, 2.456, 16.446], [1.616, 2.695, 18.513], [5.68, 0.678, 18.904], [10.979, 9.431, 22.38], [1.842, 7.788, 20.077], [7.05, 0.773, 20.352], [5.727, 9.431, 22.384], [7.203, 5.93, 23.764], [3.244, 0.684, 24.148], [6.056, 7.68, 24.196], [5.999, 7.981, 15.093], [9.866, 0.682, 22.663], [2.11, 8.342, 17.487], [3.201, 2.436, 22.188], [8.454, 5.935, 22.178], [8.13, 5.891, 20.078], [4.644, 7.633, 16.403], [3.244, 7.684, 24.145], [4.616, 7.681, 22.674], [9.598, 7.63, 20.464], [10.833, 7.563, 18.656], [6.056, 4.181, 24.196], [8.496, 7.683, 24.133], [1.561, 5.444, 15.46], [3.157, 9.357, 20.112], [10.964, 4.221, 19.055], [0.802, 7.68, 24.193], [5.727, 2.431, 22.384], [9.303, 0.831, 16.83], [7.203, 9.43, 23.765], [9.867, 7.681, 22.663], [4.332, 6.109, 18.535], [9.585, 0.789, 20.422], [9.464, 2.845, 18.402], [5.728, 5.93, 22.382], [4.614, 4.181, 22.675], [3.201, 9.437, 22.189], [4.307, 4.207, 20.446], [6.973, 5.73, 18.241], [8.699, 9.314, 16.767], [5.495, 4.595, 14.948], [1.649, 5.813, 18.439], [9.891, 9.386, 18.647], [1.498, 0.412, 16.681], [1.983, 0.466, 19.807], [8.472, 5.985, 16.688], [6.584, 6.016, 14.89], [0.417, 4.41, 14.298], [7.459, 9.543, 14.855], [10.815, 0.955, 18.437], [2.918, 6.339, 16.722], [9.904, 7.544, 16.744], [9.586, 4.175, 20.582], [3.991, -0.286, 16.087], [5.507, 4.131, 18.633], [7.197, 9.776, 18.328], [4.378, 4.598, 13.526], [6.502, 3.347, 15.345], [7.166, 7.772, 16.789], [2.474, 9.645, 16.263]]}, "run_times": ["melt and quench of 2 cells with the learned potential PET-MAD, 64 runs (166 atoms): 2,154 to 5,784 s each on 4 vCPUs (AMD EPYC, Intel Xeon).", "r²SCAN relaxation, 128 runs (166 atoms): 105 to 1,331 s each on 16 vCPUs (AMD EPYC, Intel Xeon).", "HSE06 single point, 4 runs (166 atoms): 448 to 877 s each on 16 vCPUs (AMD EPYC, Intel Xeon)."]}